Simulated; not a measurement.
{"formula": "CsPbAsO4", "space_group": "P2_1/m", "property": "point defect", "of": {"defect": "interstitial H"}, "method": {"name": "HSE06 supercell at one k-point, with the atoms held where r²SCAN left them after a search in PBEsol, and corrected for its size", "program": "VASP 6.6.1, with our DFT code for the band gap and the permittivities, and pydefect 0.10.1 for the correction"}, "notes": ["Charges from +1 to −3 were calculated, in a supercell of 56 atoms whose images lie 10.3 Å apart. There, at one mean-value k-point, away from Γ, VASP relaxed 17 defect structures with PBEsol, and then, with r²SCAN, the best at each charge that the defect held. A relaxation stops, often at its first step in the second functional, once it is predicted to gain under 4 meV more in the first or 8 meV in the second, and that gain is counted. One that runs out of steps may have up to 50 meV left. The size correction (after Kumagai and Oba) uses a static permittivity of 6.4 to 10.9 by axis.", "Only its likeliest places were calculated, so a lower one may have been missed. Only the nearest neighbours are listed, so longer bonds may be left out.", "In such a compound of Pb, HSE06's gap may be too wide as well as too narrow, and the levels' depths err with it.", "The remaining notes are on the crystal's structure and ground state.", "The gap in r²SCAN is typically 20 to 30% too narrow, by our tests.", "With spin–orbit coupling a gap in r²SCAN is usually too narrow, so it needn't be nearer the real one than the gap without."], "caution": "Some of these results are doubtful; see the notes after them.", "structure": {"cell": {"a": 6.554, "b": 6.004, "c": 8.106, "beta": 111.72}, "sites": [["Cs", "2e", 0.1963, 0.25, 0.4604], ["Pb", "2e", 0.2837, 0.25, 0.9967], ["As", "2e", 0.7668, 0.25, 0.8188], ["O", "2e", 0.9143, 0.25, 0.6882], ["O", "2e", 0.9483, 0.25, 0.0346], ["O", "4f", 0.3977, 0.5214, 0.2165]], "relaxed_in": "r²SCAN", "starting_structure": "a calculated one from the Alexandria database"}, "values": {"host_band_gap_eV": 4.73, "stable_charges": [1, -1], "further_charges_may_be_stable": true, "transition_levels": [{"charges": "+1/-1", "above_valence_band_eV": 3.32, "below_conduction_band_eV": 1.41}]}, "ground_state": {"method": "r²SCAN", "program": "our DFT code", "energy_above_hull_meV_per_atom": 18, "magnetic_order": "none"}, "notes_on_the_results": {"notes": ["VASP then ran HSE06 on six of the defect's structures and on the perfect cell, with the atoms held. Those are the states that were stable in r²SCAN or might become so, and the hybrid hasn't tested any other charge. The valence-band top is the perfect cell's highest level, moved by r²SCAN's step from its k-point to the true top, and the gap of 4.7 eV is HSE06's by our DFT code. These values leave out spin–orbit coupling, which narrows the ground state's gap by 0.23 eV.", "The study in r²SCAN has these doubts. A charge more negative than −1 would be unusual for this defect, and isn't counted. Its last electrons may be trapped on the host's atoms beside it. H is bonded at −1 as it is at +1, so it isn't a hydride there, and the two electrons are on the host. Whether a charge more negative than −1 is stable isn't known, since that turns on an energy that this method can't give. The hybrid ran only on its structures, so a level beside a charge of −3 isn't settled here either.", "As the Fermi level rises through the gap, the defect's charge seems to go from +1 to −1, then −3. (+1/−1) lies 3.32 eV above the valence-band top and 1.41 eV below the conduction-band bottom. It takes more than one electron at once (negative U), and there the charge 0 lies 0.65 eV higher. (−1/−3) isn't settled, and came out 4.43 eV above the valence-band top and 0.30 eV below the conduction-band bottom. It takes more than one electron at once (negative U), and there the charge −2 lies 0.37 eV higher.", "Counting from the valence-band top, the study from r²SCAN's energies, in the same gap, has (+1/−1) at 3.22 eV; (−1/−3) at 4.32 eV. Not all of that study's levels are settled.", "At a charge of +1, it has 1 O at 1.06 Å, and one O atom has moved 1.0 Å towards it. At a charge of −1, it has 1 O at 0.99 Å, and 2 O atoms have moved 1.0 to 1.2 Å off their sites. At a charge of −3, it has 1 Pb at 1.86 Å, and one O atom has moved 1.6 Å away from it.", "At a charge of −3 at least one starting structure didn't settle, or rearranged the whole cell, and is left out. That near the conduction-band bottom, and at so high a charge, (−1/−3) may not lie in the gap at all, given the error of the correction for the cell's size. In r²SCAN the lowest state at a charge of −1 came from the proton's own structure, and lies 0.04 eV below the best from the other starting structures. From +1 to that state the H stays bonded to O, and one As–O bond lengthens from 1.69 to 2.50 Å.", "The remaining notes are on the crystal's structure and ground state.", "The crystal lies 18 meV per atom above another structure of this formula, one built by analogy with a form of CsPbPO₄, in space group Pnma."], "on_the_method": {"known_error": "This sort of defect wasn't checked systematically, but donors' levels deeper than 0.1 eV were 0.3 eV from measured ones on average, and anion vacancies' 0.5 eV."}}, "run_times": {"this_property": ["Our DFT code, r²SCAN single point (14 atoms, 36 k-points): 9 s on 4 vCPUs (Intel Xeon).", "Our DFT code, HSE06 single point with band energies (14 atoms, 3×3×3 k-mesh, bands at 4 k-points): 77 s on 16 vCPUs (Intel Xeon).", "Our DFT code, r²SCAN single point with band energies (14 atoms, 80 k-points, bands at 4 k-points): 16 s on 4 vCPUs (Intel Xeon).", "Our DFT code, r²SCAN DFPT Γ-point phonons, permittivity and Born charges with their ground state (14 atoms, 36 k-points, further k-points of its own for the field's response): 56 s on 16 vCPUs (Intel Xeon).", "pydefect, finite-size charge corrections, 25 runs: 2 to 3 s each on 4 vCPUs, summing to 55 s.", "Its runs, timed or not, include those on the perfect crystal, and the semilocal search for the defect's structures."]}}